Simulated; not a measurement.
{"formula": "La2MgSnO6", "space_group": "R-3", "property": "refractive index and optical absorption", "method": {"name": "r²SCAN by independent particles, moved to HSE06's gap, without excitons, local fields, phonons or spin–orbit coupling", "program": "dft", "known_error": "In our tests on 54 crystals with direct gaps over 1.2 eV, it missed the refractive index measured below the gap by 3% on average, while Abbe numbers were about a quarter too high, and absorption near the edge was often only half the measured."}, "notes": ["r²SCAN misplaces the f levels of La, so the transitions from or to them are unreliable.", "The remaining notes are on the crystal's structure and ground state.", "The gap in r²SCAN is typically 20 to 30% too narrow, by our tests."], "caution": "The crystal's structure or ground state is in some doubt; see the notes after the results.", "values": {"refractive_index_at_long_wavelengths": 2.0, "electronic_permittivity": 4.0, "refractive_index_at_589_nm": 2.04, "refractive_index_at_589_nm_by_polarisation": {"across c": 2.06, "along c": 1.99}, "birefringence_at_long_wavelengths": 0.067, "birefringence_at_589_nm": 0.07, "abbe_number": 42, "onset_of_direct_absorption_at_1_per_μm_eV": 6.11, "onset_above_band_gap_eV": 0.12, "onset_of_direct_absorption_at_10_per_μm_eV": 6.3, "direct_absorption_at_589_nm_per_μm": 0, "efficiency_of_an_ideal_solar_cell_0.5_μm_thick_by_direct_absorption_percent": 0.0}, "structure": {"cell": {"a": 5.707, "c": 13.712}, "sites": [["La", "6c", 0, 0, 0.2501], ["Mg", "3a", 0, 0, 0], ["Sn", "3b", 0, 0, 0.5], ["O", "18f", 0.0026, 0.419, 0.2504]], "relaxed_in": "r²SCAN", "starting_structure": "a calculated one from the Alexandria database"}, "ground_state": {"method": "r²SCAN", "program": "dft", "energy_above_hull_meV_per_atom": 15, "magnetic_order": "none"}, "notes_on_the_results": {"notes": ["Every transition is moved up by 0.98 eV, which makes the least direct gap 6.10 eV, as in HSE06. The band gap in HSE06 is 5.99 eV, and without phonons nothing is absorbed between the two.", "The transition across r²SCAN's least direct gap, at Γ, is allowed: its Kane energy 2|p|²/m is 2.56 eV, as a mean over polarisations (0.00 across c and 7.7 along c).", "Some polarisation reaches 1 per μm at 6.10 eV, and at 6.26 eV all of them do, a spread of 0.16 eV. By axis, it is first reached at 6.26 eV across c and 6.10 eV along c.", "Up to 13 eV, the mean ε₂, smoothed by 0.1 eV, has peaks of 4.8 at 7.2 eV, 6.7 at 8.8 eV and 3.8 at 11.5 eV.", "The onsets share the error of HSE06's gap. In our tests on crystals other than halides to which it gave 4 to 6 eV, HSE06 missed 14 measured band gaps by 0.4 eV on average, nearly always too narrow, and 28 edges of absorption by as much, either way.", "The remaining notes are on the crystal's structure and ground state.", "The crystal lies 15 meV per atom above another structure of this formula, one from the Materials Project in space group P2_1/c."]}, "run_times": {"this_property": ["HSE06 single point with band energies (10 atoms, 50 k-points, bands at 4 k-points): 12 s on 16 vCPUs (AMD EPYC).", "r²SCAN single point with independent-particle optics (10 atoms, 5×5×5 k-mesh, 95 bands, k·p interpolation between the k-points): 52 s on 4 vCPUs (AMD EPYC).", "r²SCAN single point with independent-particle optics (10 atoms, 5×5×5 k-mesh, 1 k-point for the optics, 43 empty bands): 11 s on 4 vCPUs (AMD EPYC).", "Together these used 7.4 vCPU-minutes."]}}